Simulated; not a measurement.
{"formula": "Sc2TeO6", "space_group": "P321", "property": "Seebeck coefficient against doping and temperature", "of": {"carriers": "holes"}, "method": {"name": "Boltzmann equation at a constant relaxation time, on HSE06's bands with spin–orbit coupling, as our own script fitted them to its levels and r²SCAN's", "program": "The DFT code and BoltzTraP2 26.3.1", "known_error": "In our only tests with gaps over 1 eV in r²SCAN, on three oxides and TiCoSb, whose gaps reach 2.2 eV, it fell short of all 14 measured coefficients, typically by a third."}, "notes": ["BoltzTraP2 interpolated the bands from 49 k-points that symmetry leaves distinct, and misses further points near the edges by about 2 meV.", "Each mass is that of one parabolic band with as many holes and the same conductivity or Seebeck coefficient.", "The values without an axis are for grains of all orientations side by side.", "While one sign of carrier conducts, the coefficient depends on how the relaxation time changes with energy, and not on its length. The second set of values has scattering in proportion to the density of states, which in doped crystals missed measurements by more, nearly always falling short, and sometimes had the wrong sign.", "Doping only moves the Fermi level in the static crystal's bands, which is crude at 10²¹ per cm³. Phonon drag and polarons are left out, and whether the crystal can be so doped or so heated isn't calculated.", "The remaining notes are on the crystal's structure and ground state.", "The gap in r²SCAN is typically 20 to 30% too narrow, by our tests."], "caution": "Some of these results are doubtful; see the notes after them.", "values": {"net_doping_per_cm3": [1e+18, 1e+19, 1e+20, 1e+21], "seebeck_coefficient_microvolt_per_K": {"300 K": [752, 554, 357, 167], "600 K": [831, 633, 435, 239], "900 K": [872, 674, 475, 278]}, "seebeck_coefficient_with_scattering_by_density_of_states_microvolt_per_K": {"300 K": [687, 489, 292, 112], "600 K": [794, 596, 398, 208], "900 K": [848, 650, 452, 257]}, "seebeck_coefficient_by_axis_microvolt_per_K": {"a": {"300 K": [744, 545, 348, 155], "600 K": [811, 612, 414, 217], "900 K": [846, 648, 450, 252]}, "c": {"300 K": [774, 576, 379, 193], "600 K": [866, 667, 469, 275], "900 K": [905, 706, 508, 311]}}, "conductivity_over_relaxation_time_1e18_per_ohm_m_s": {"300 K": [0.0027, 0.027, 0.26, 2.1], "600 K": [0.0015, 0.015, 0.15, 1.4], "900 K": [0.0012, 0.012, 0.11, 1.1]}, "conductivity_over_relaxation_time_by_axis_1e18_per_ohm_m_s": {"a": {"300 K": [0.0028, 0.028, 0.27, 2.2], "600 K": [0.0014, 0.014, 0.14, 1.3], "900 K": [0.00098, 0.0098, 0.097, 0.91]}, "c": {"300 K": [0.0023, 0.023, 0.23, 1.9], "600 K": [0.0016, 0.016, 0.16, 1.6], "900 K": [0.0015, 0.015, 0.15, 1.5]}}, "fermi_level_below_the_valence_band_top_eV": {"300 K": [-0.18, -0.12, -0.06, 0.01], "600 K": [-0.41, -0.29, -0.17, -0.05], "900 K": [-0.66, -0.48, -0.3, -0.12]}, "conductivity_mass_in_electron_masses": {"300 K": [11, 11, 11, 13], "600 K": [19, 19, 19, 21], "900 K": [24, 24, 25, 26]}, "seebeck_mass_in_electron_masses": {"300 K": [7.4, 7.4, 7.4, 7.1], "600 K": [6.8, 6.8, 6.8, 6.7], "900 K": [6.2, 6.2, 6.2, 6.1]}, "highest_power_factor_over_relaxation_time_1e10_W_per_m_K2_s": {"300 K": 6.0, "600 K": 7.8, "900 K": 8.5}, "doping_at_that_power_factor_per_cm3": {"300 K": 8e+20, "600 K": 1e+21, "900 K": 1e+21}, "seebeck_coefficient_at_that_power_factor_microvolt_per_K": {"300 K": 188, "600 K": 239, "900 K": 278}, "gap_of_these_bands_eV": 4.97}, "structure": {"cell": {"a": 8.762, "c": 4.81}, "sites": [["Sc", "3e", 0.3708, 0, 0], ["Sc", "3f", 0.7064, 0, 0.5], ["Te", "1a", 0, 0, 0], ["Te", "2d", "1/3", "2/3", 0.4972], ["O", "6g", 0.0904, 0.2098, 0.2192], ["O", "6g", 0.1244, 0.5806, 0.2735], ["O", "6g", 0.2226, 0.4562, 0.7206]], "relaxed_in": "r²SCAN", "starting_structure": "a calculated one from the Materials Project"}, "ground_state": {"method": "r²SCAN", "program": "dft", "energy_above_hull_meV_per_atom": 0, "magnetic_order": "none"}, "notes_on_the_results": {"notes": ["The holes are so heavy that they may hop rather than move in bands, which the calculation assumes.", "The bands are r²SCAN's, corrected by a fit to HSE06's own levels at 36 k-points. Near the edges the fit misses a point that is left out of it by about 2 meV, on average.", "The bands have a gap of 4.97 eV, against a gap of 3.73 eV in r²SCAN with spin–orbit coupling.", "Within 0.3 eV of their top, the valence bands have maxima at M (3 valleys), at A (one valley, 0.03 eV lower), at A (one valley, 0.05 eV lower), at K (one valley, 0.08 eV lower) and further off at other points. Valleys with a barrier of under 15 meV between them count as one.", "The highest power factor is sought among the dopings of 10¹⁷ to 10²¹ per cm³ that give the coefficient the carriers' own sign, and leave the Fermi level within 0.5 eV of the gap. At 600 and 900 K it is still rising at one of those limits."]}, "run_times": {"this_property": ["r²SCAN+SOC single point with band energies, 3 runs (27 atoms, 36 k-points): from 26 s (bands at 6 k-points) to 73 s (bands at 62 k-points) on 16 vCPUs (AMD EPYC), summing to 2.4 min.", "Gaussian-process model of a hybrid's correction to the bands, 3 runs: 1 to 2 s each on 4 vCPUs (AMD EPYC), summing to 4 s.", "HSE06+SOC single point with band energies, 5 runs (27 atoms, 16 k-points, bands at 6 k-points, light settings): 2.9 to 3.6 min each on 32 vCPUs (AMD EPYC), summing to 16 min.", "BoltzTraP2, band interpolation and Boltzmann transport (27 atoms, 38 bands, 49 irreducible k-points): 8 s on 4 vCPUs (AMD EPYC).", "BoltzTraP2, band interpolation and search for valleys (27 atoms, 38 bands, 49 irreducible k-points): 3 s on 4 vCPUs (AMD EPYC).", "Together these used 9.2 vCPU-hours."]}}